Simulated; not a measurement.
{"formula": "CaS2O7", "space_group": "P-1", "property": "relaxed structure and formation energy", "method": {"name": "r²SCAN", "program": "dft", "known_error": "On oxides and halides in our tests, it missed measured formation enthalpies by 0.07 eV per atom and volumes by 1% on average. Its competing phases and elements may have used one too. Put on one zero, their energies agreed within 0.13 meV per atom in nine of ten, but about one magnetic run in fifty ended in another state."}, "notes": ["A learned potential took the relaxation's first steps, and DFT finished it. No distortion of lower symmetry was looked for, except any that an order of spins or orbitals brings, so the crystal may be unstable against one.", "The hull is built from a list of measured and predicted phases of these elements, in the same method. Most of those were relaxed by a learned potential and then loosely by DFT, which in a few left the potential's cell as it was.", "A label such as Ca1 counts that element's sites, in the structure's order.", "The formation energy is relative to fcc Ca, orthorhombic S₈ and O₂ molecules.", "Our list of phases has no other structure of this formula, so none was compared.", "The gap in r²SCAN is typically 20 to 30% too narrow, by our tests."], "values": {"formation_energy_eV_per_atom": -1.92, "energy_above_hull_meV_per_atom": 0, "cohesive_energy_eV_per_atom": 4.71, "band_gap_eV": 6.53, "gap_is_direct": false, "least_direct_gap_eV": 6.55, "density_g_per_cm3": 2.13, "volume_Å3_per_atom": 16.82, "magnetic_order": "none", "dimensions_of_bonding": 3, "is_polar": false, "nearest_neighbours_Å": {"S–O": 1.44, "Ca–O": 2.32}, "neighbours": {"Ca1 and Ca2": "6 O at 2.32 to 2.34 Å [CaO₆ octahedron, angles 76 to 104°]", "S1 and S2": "4 O (3 at 1.44 to 1.45 and 1 at 1.64 Å)", "O1, O2, O3, O4, O6 and O7": "1 S at 1.44 to 1.45 Å and 1 Ca at 2.32 to 2.34 Å", "O5": "2 S at 1.64 Å (122° apart)"}, "lowest_mixture_of_other_formulas": [{"formula": "CaS3O10", "space_group": "P2_1/c", "share_of_atoms": 0.7, "formation_energy_eV_per_atom": -1.71, "structure_is_from": "the Materials Project"}, {"formula": "CaSO4", "space_group": "Cmcm", "share_of_atoms": 0.3, "formation_energy_eV_per_atom": -2.392, "structure_is_from": "the Materials Project"}], "energy_above_that_mixture_meV_per_atom": -6}, "structure": {"cell": {"a": 5.326, "b": 7.435, "c": 9.003, "alpha": 92.86, "beta": 96.16, "gamma": 107.71}, "sites": [["Ca", "1a", 0, 0, 0], ["Ca", "1h", 0.5, 0.5, 0.5], ["S", "2i", 0.0013, 0.3589, 0.7358], ["S", "2i", 0.3476, 0.7396, 0.8136], ["O", "2i", 0.0806, 0.7938, 0.1697], ["O", "2i", 0.1459, 0.8323, 0.8194], ["O", "2i", 0.1517, 0.3217, 0.6198], ["O", "2i", 0.2071, 0.5634, 0.3162], ["O", "2i", 0.2116, 0.5225, 0.8563], ["O", "2i", 0.4251, 0.7237, 0.6654], ["O", "2i", 0.4338, 0.194, 0.0669]], "relaxed_in": "r²SCAN", "before_relaxation": {"source": "a guess, made by putting other elements into another crystal's structure, and relaxing or resizing it with learned potentials", "space_group": "P-1", "cell": {"a": 5.314, "b": 7.463, "c": 8.972, "alpha": 92.38, "beta": 95.57, "gamma": 107.64}, "sites": [["Ca", "1a", 0, 0, 0], ["Ca", "1h", 0.5, 0.5, 0.5], ["S", "2i", 0.0021, 0.3659, 0.7392], ["S", "2i", 0.3501, 0.7463, 0.8087], ["O", "2i", 0.0762, 0.7839, 0.1623], ["O", "2i", 0.1477, 0.8385, 0.8137], ["O", "2i", 0.1494, 0.3258, 0.6212], ["O", "2i", 0.2078, 0.5576, 0.312], ["O", "2i", 0.2156, 0.5303, 0.855], ["O", "2i", 0.4289, 0.7288, 0.6601], ["O", "2i", 0.432, 0.1865, 0.073]]}}, "notes_on_the_results": {"notes": ["Through its 6 O, each Ca shares corners with 6 S. Through its 4 O, each S shares corners with 3 Ca and 1 S (S–O–S 122°).", "The relaxed crystal is itself among the listed phases, one built by analogy with a form of MgS₂O₇.", "No moments survive from a start with parallel spins.", "The band gap is indirect, from the zone-boundary point k = (0, 0.5, 0) to Γ. The least direct gap lies at Γ. Here k is in the reciprocal axes of the conventional cell."]}, "run_times": {"relaxation_and_ground_state": ["The learned potential PET-MAD, first guess at the structure, which DFT may not use (20 atoms): 16 s on 4 vCPUs (AMD EPYC).", "r²SCAN single point, 2 runs (20 atoms): 8 s (30 k-points, spin-polarised) and 11 s (120 k-points) on 16 vCPUs (AMD EPYC).", "r²SCAN relaxation (20 atoms, 30 k-points, 7 steps): 9 s on 16 vCPUs (AMD EPYC).", "r²SCAN single point with band energies, 2 runs (20 atoms, 30 k-points): 9 s (bands at 36 k-points) and 24 s (bands at 134 k-points) on 16 vCPUs (AMD EPYC).", "Together these used 17 vCPU-minutes."]}}